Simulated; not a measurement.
{"formula": "LuNi2B2C", "space_group": "I4/mmm", "property": "relaxed structure and ground state", "method": {"name": "vdW-DF2", "program": "VASP 6.6.1", "in_general": "The crystal is relaxed with density functional theory in VASP, a plane-wave PAW code, using vdW-DF2, a nonlocal van der Waals functional, with spin. DFT starts from a learned potential's guess (PET-MAD or PET-OMat) where that lies near the starting structure, and from the starting structure too where the guess goes far. A few collinear magnetic orders are tried wherever a moment survives, and the relaxation keeps the starting symmetry unless such an order lowers it. All this is at 0 K, for perfectly ordered crystals, without zero-point energy, spin–orbit coupling or a Hubbard U. VASP gives the energies, forces and stresses, and our own optimiser moves the atoms and the cell, with the stress corrected for the finite cutoff."}, "values": {"volume_Å3_per_atom": 11.22, "density_g_per_cm3": 8.04, "formation_energy_eV_per_atom": -0.434, "band_gap_eV": 0.0, "magnetic_order": "none"}, "structure": {"cell": {"a": 3.551, "c": 10.676}, "sites": [["Lu", "2a", 0, 0, 0], ["Ni", "4d", 0, 0.5, 0.25], ["B", "4e", 0, 0, 0.3612], ["C", "2b", 0, 0, 0.5]], "relaxed_in": "vdW-DF2", "starting_structure": "a calculated one from the Materials Project", "before_relaxation": {"space_group": "I4/mmm", "cell": {"a": 3.466, "c": 10.546}, "sites": [["Lu", "2a", 0, 0, 0], ["Ni", "4d", 0, 0.5, 0.25], ["B", "4e", 0, 0, 0.359], ["C", "2b", 0, 0, 0.5]]}}, "notes_on_the_results": {"notes": ["Relaxed LuNi₂B₂C: space group I4/mmm, 6 atoms in the primitive cell, 11.22 Å³ per atom, 8.04 g/cm³", "Neighbours: Lu has 4 C at 2.51 Å, 8 B at 2.92 Å, 8 Ni at 3.21 Å and 4 Lu at 3.55 Å. Ni has 4 B at 2.14 Å, 4 Ni at 2.51 Å and 4 Lu at 3.21 Å [NiB₄ tetrahedron]. B has 1 C at 1.48 Å, 4 Ni at 2.14 Å and 4 Lu at 2.92 Å. C has 2 B at 1.48 Å (180° apart) and 4 Lu at 2.51 Å.", "Formation energy: −0.434 eV per atom, from hcp Lu (space group P6_3/mmc), ferromagnetic fcc Ni (space group Fm-3m), α-rhombohedral B (space group R-3m) and graphite (space group P6_3/mmc).", "Magnetism: no moments. No lower state came from starting with parallel or opposed spins.", "Band gap (vdW-DF2): none, so it is a metal. The density of states at the Fermi level, averaged over about 0.1 eV, is 0.63 per eV per atom."]}, "run_times": {"this_calculation": ["VASP, vdW-DF2 single point, 12 runs: from 26 s (6 atoms, 392 k-points, light settings) to 2.7 min (12 atoms, 200 k-points, spin-polarised, light settings) on 16 vCPUs, summing to 16 min.", "The learned potential PET-OMat, finite-difference Hessian to precondition DFT's relaxation, 2 runs (6 atoms): 4 s each on 4 vCPUs (AMD EPYC).", "VASP, vdW-DF2 relaxation, 2 runs (6 atoms): 1.7 min (288 k-points, 4 steps) and 2.9 min (800 k-points, 3 steps) on 16 vCPUs (Intel Xeon).", "VASP, vdW-DF2 single point with band energies (6 atoms, 800 k-points, bands at 172 k-points): 69 s on 16 vCPUs (AMD EPYC).", "Together these used 5.7 vCPU-hours."]}}